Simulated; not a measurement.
{"formula": "YCoO3", "space_group": "Pnma", "property": "electric field gradients and quadrupole couplings", "method": {"name": "r²SCAN+U (U = 2.3 eV on Co)", "program": "dft", "known_error": "In our tests on 74 crystals, none a known magnet or with a U, 83 quadrupole couplings lay typically 10% from the measured ones, but small ones can be far off, and in four salts with nearly degenerate d orbitals Fe's Mössbauer splittings were mostly 1.6 to 3 times too large."}, "notes": ["The gradients are for atoms at rest. Vzz is the tensor's principal value of largest size. A coupling is the size of eQVzz/h, for the isotope's tabulated quadrupole moment Q (Stone, IAEA, INDC(NDS)-0833, 2021). A site's number counts its element's sites in the structure's order.", "The remaining notes are on the crystal's structure and ground state.", "In a compound of low-spin Fe, Co or Ni without moments, the gap in r²SCAN+U can be too wide as well as too narrow."], "caution": "Some of these results are doubtful; see the notes after them.", "structure": {"cell": {"a": 5.403, "b": 7.371, "c": 5.146}, "sites": [["Y", "4c", 0.0676, 0.25, 0.4826], ["Co", "4a", 0, 0, 0], ["O", "4c", 0.4738, 0.25, 0.5961], ["O", "8d", 0.2005, 0.5488, 0.6957]], "relaxed_in": "r²SCAN+U (U = 2.3 eV on Co)", "starting_structure": "a calculated one from the Materials Project"}, "values": {"sites": {"Y": {"Vzz_1e21_V_per_m2": -6.59, "asymmetry": 0.12}, "Co": {"Vzz_1e21_V_per_m2": -1.47, "asymmetry": 0.88, "Vzz_axis": "at 14° to its shortest bond (to O)", "isotope": "59Co", "quadrupole_coupling_size_MHz": 14.9, "highest_NQR_line_MHz": 2.93}, "O1": {"Vzz_1e21_V_per_m2": 9.84, "asymmetry": 0.33, "isotope": "17O", "quadrupole_coupling_size_MHz": 6.09, "highest_NQR_line_MHz": 1.79}, "O2": {"Vzz_1e21_V_per_m2": 10.0, "asymmetry": 0.07, "isotope": "17O", "quadrupole_coupling_size_MHz": 6.2, "highest_NQR_line_MHz": 1.86}}}, "ground_state": {"method": "r²SCAN+U", "program": "dft", "energy_above_hull_meV_per_atom": 8, "magnetic_order": "none"}, "notes_on_the_results": {"notes": ["By Löwdin's projections, Co's d orbitals hold 7.26 electrons, and dxy + dx²−y² − (dxz + dyz)/2 − dz² is −0.01, with z along the axis of Vzz. These counts move charge from anions to cations, so they compare only between sites with like neighbours, and to about 0.03 electron. A positive imbalance makes Vzz more positive, but uneven p orbitals, which aren't counted, often outweigh it.", "Where the asymmetry is near 1, Vzz's sign and axis say little."]}, "run_times": {"this_property": ["r²SCAN+U single point with electric field gradients (20 atoms, 200 k-points): 21 s on 4 vCPUs (AMD EPYC).", "r²SCAN+U single point (20 atoms, 200 k-points): 42 s on 4 vCPUs (Intel Xeon).", "Together these used 4.2 vCPU-minutes."]}}